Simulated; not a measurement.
{"formula": "Rb3ScF6", "space_group": "Fm-3m", "property": "Seebeck coefficient against doping and temperature", "of": {"carriers": "electrons"}, "method": {"name": "Boltzmann equation at a constant relaxation time, on r²SCAN's bands with spin–orbit coupling", "program": "The DFT code and BoltzTraP2 26.3.1", "known_error": "In our only tests with gaps over 1 eV in r²SCAN, on three oxides and TiCoSb, whose gaps reach 2.2 eV, it fell short of all 14 measured coefficients, typically by a third."}, "notes": ["BoltzTraP2 interpolated the bands from 40 k-points that symmetry leaves distinct, and misses further points near the edges by about 1 meV.", "Each mass is that of one parabolic band with as many electrons and the same conductivity or Seebeck coefficient.", "While one sign of carrier conducts, the coefficient depends on how the relaxation time changes with energy, and not on its length. The second set of values has scattering in proportion to the density of states, which in doped crystals missed measurements by more, nearly always falling short, and sometimes had the wrong sign.", "The highest power factor is sought among the dopings of 10¹⁷ to 10²¹ per cm³ that give the coefficient the carriers' own sign, and leave the Fermi level within 0.5 eV of the gap.", "Doping only moves the Fermi level in the static crystal's bands, which is crude at 10²¹ per cm³. Phonon drag and polarons are left out, and whether the crystal can be so doped or so heated isn't calculated.", "The remaining notes are on the crystal's structure and ground state.", "The gap of a halide in r²SCAN is typically 25 to 35% too narrow, by our tests."], "caution": "Some of these results are doubtful; see the notes after them.", "values": {"net_doping_per_cm3": [1e+18, 1e+19, 1e+20, 1e+21], "seebeck_coefficient_microvolt_per_K": {"300 K": [-412, -221, -73, null], "600 K": [-502, -306, -129, null], "900 K": [-554, -358, -172, null]}, "seebeck_coefficient_with_scattering_by_density_of_states_microvolt_per_K": {"300 K": [-363, -178, -50, null], "600 K": [-455, -261, -94, null], "900 K": [-507, -310, -130, null]}, "conductivity_over_relaxation_time_1e18_per_ohm_m_s": {"300 K": [0.052, 0.52, 5.1, null], "600 K": [0.052, 0.52, 5.1, null], "900 K": [0.051, 0.51, 5.0, null]}, "fermi_level_above_the_conduction_band_bottom_eV": {"300 K": [-0.06, 0.01, 0.14, null], "600 K": [-0.17, -0.05, 0.13, null], "900 K": [-0.31, -0.12, 0.1, null]}, "conductivity_mass_in_electron_masses": {"300 K": [0.54, 0.54, 0.55, null], "600 K": [0.55, 0.55, 0.56, null], "900 K": [0.56, 0.56, 0.57, null]}, "seebeck_mass_in_electron_masses": {"300 K": [0.53, 0.53, 0.54, null], "600 K": [0.53, 0.53, 0.53, null], "900 K": [0.54, 0.54, 0.54, null]}, "highest_power_factor_over_relaxation_time_1e10_W_per_m_K2_s": {"300 K": 3.1, "600 K": 8.4, "900 K": 15}, "doping_at_that_power_factor_per_cm3": {"300 K": 4e+19, "600 K": 9e+19, "900 K": 2e+20}, "seebeck_coefficient_at_that_power_factor_microvolt_per_K": {"300 K": -129, "600 K": -137, "900 K": -135}, "gap_of_these_bands_eV": 7.06}, "structure": {"cell": {"a": 9.254}, "sites": [["Rb", "4a", 0, 0, 0], ["Rb", "8c", 0.25, 0.25, 0.25], ["Sc", "4b", 0.5, 0.5, 0.5], ["F", "24e", 0.2828, 0, 0]], "relaxed_in": "r²SCAN", "starting_structure": "a calculated one from the Open Quantum Materials Database"}, "ground_state": {"method": "r²SCAN", "program": "dft", "energy_above_hull_meV_per_atom": 30, "magnetic_order": "none"}, "notes_on_the_results": {"notes": ["The bands have a gap of 7.06 eV, against a gap of 7.07 eV without spin–orbit coupling.", "Within 0.3 eV of their bottom, the conduction bands have minima at Γ (one valley).", "A null Seebeck coefficient at one doping is where the Fermi level would lie over 0.5 eV beyond the gap, which wasn't calculated.", "The remaining notes are on the crystal's structure and ground state.", "The crystal lies 30 meV per atom above another structure of this formula, one built by analogy with a form of Na₃ScF₆, in space group P2_1/c."]}, "run_times": {"this_property": ["r²SCAN+SOC single point with band energies, 2 runs (10 atoms, 4×4×4 k-mesh): 4 s (bands at 16 k-points) and 9 s (bands at 45 k-points) on 16 vCPUs (Intel Xeon).", "r²SCAN+SOC single point with band energies (10 atoms, 4×4×4 k-mesh, bands at 7 k-points): 13 s on 4 vCPUs (AMD EPYC).", "BoltzTraP2, band interpolation and Boltzmann transport (10 atoms, 17 bands, 40 irreducible k-points): 13 s on 4 vCPUs (AMD EPYC).", "BoltzTraP2, band interpolation and search for valleys (10 atoms, 17 bands, 40 irreducible k-points): 5 s on 4 vCPUs (AMD EPYC).", "Together these used 5.5 vCPU-minutes."]}}